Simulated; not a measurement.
{"formula": "Ca2Pt4AgSb3", "space_group": "P-4m2", "property": "electric field gradients and quadrupole couplings", "method": {"name": "r²SCAN", "program": "dft", "known_error": "These runs use's own PAW data, which differ from the ground state's."}, "notes": ["The gradients are for atoms at rest. Vzz is the tensor's principal value of largest size. A coupling is the size of eQVzz/h, for the isotope's tabulated quadrupole moment Q (Stone, IAEA, INDC(NDS)-0833, 2021). A site's number counts its element's sites in the structure's order.", "Spin–orbit coupling is left out, which can move the gradients at and beside Pt and Sb. In our tests it moved some heavy elements' by next to nothing, and Bi's in Bi₂Se₃ by over half."], "caution": "Some of these results are doubtful; see the notes after them.", "structure": {"cell": {"a": 4.531, "c": 10.687}, "sites": [["Ca", "2g", 0, 0.5, 0.2506], ["Pt", "1a", 0, 0, 0], ["Pt", "1b", 0.5, 0.5, 0], ["Pt", "2g", 0, 0.5, 0.6335], ["Ag", "1c", 0.5, 0.5, 0.5], ["Sb", "1d", 0, 0, 0.5], ["Sb", "2g", 0, 0.5, 0.8701]], "relaxed_in": "r²SCAN", "starting_structure": "a calculated one from the Alexandria database"}, "values": {"sites": {"Ca": {"Vzz_1e21_V_per_m2": 0.36, "asymmetry": 0.27, "isotope": "43Ca", "quadrupole_coupling_size_MHz": 0.353, "highest_NQR_line_MHz": 0.075}, "Pt1": {"Vzz_1e21_V_per_m2": 1.22, "asymmetry": 0.0, "Vzz_axis": "along c"}, "Pt2": {"Vzz_1e21_V_per_m2": 1.82, "asymmetry": 0.0, "Vzz_axis": "along c"}, "Pt3": {"Vzz_1e21_V_per_m2": 13.9, "asymmetry": 0.43, "Vzz_axis": "at right angles to c"}, "Ag": {"Vzz_1e21_V_per_m2": 3.43, "asymmetry": 0.0}, "Sb1": {"Vzz_1e21_V_per_m2": 0.81, "asymmetry": 0.0, "isotope": "121Sb", "quadrupole_coupling_size_MHz": 10.6, "highest_NQR_line_MHz": 3.19}, "Sb2": {"Vzz_1e21_V_per_m2": -4.27, "asymmetry": 0.47, "isotope": "121Sb", "quadrupole_coupling_size_MHz": 56.1, "highest_NQR_line_MHz": 16.2}}}, "ground_state": {"method": "r²SCAN", "program": "dft", "energy_above_hull_meV_per_atom": 72, "magnetic_order": "none"}, "notes_on_the_results": {"notes": ["By Löwdin's projections in the DFT code, Pt1's d orbitals hold 9.17 electrons, and dxy + dx²−y² − (dxz + dyz)/2 − dz² is 0.00, with z along the axis of Vzz; Pt2's d orbitals hold 9.16 electrons, and dxy + dx²−y² − (dxz + dyz)/2 − dz² is +0.03, with z along the axis of Vzz; Pt3's d orbitals hold 9.19 electrons, and dxy + dx²−y² − (dxz + dyz)/2 − dz² is −0.11, with z along the axis of Vzz. These counts move charge from anions to cations, so they compare only between sites with like neighbours, and to about 0.03 electron. A positive imbalance makes Vzz more positive, but uneven p orbitals, which aren't counted, often outweigh it.", "The gradient at Pt1, Pt2 and Pt3 is what is left of large parts that cancel.", "At Ca, Ag, Sb1 and Sb2, a coarser mesh of k-points may change the gradient by up to a quarter, or by 0.04 × 10²¹ V/m² where it is small.", "We haven't compared a gradient at Pt1, Pt2 and Pt3 with measurement, so the known error doesn't cover it."]}, "run_times": {"this_property": ["r²SCAN single point with electric field gradients (10 atoms, 1,800 k-points): 88 s on 4 vCPUs (Intel Xeon).", "r²SCAN single point with electric field gradients on a coarser k-mesh as a check (10 atoms, 800 k-points): 50 s on 4 vCPUs (Intel Xeon).", "r²SCAN single point (10 atoms, 384 k-points): 50 s on 4 vCPUs (AMD EPYC).", "Together these used 13 vCPU-minutes."]}}